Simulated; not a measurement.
{"formula": "AgInS2", "space_group": "R-3m", "property": "relaxed structure and formation energy", "method": {"name": "r²SCAN", "program": "dft", "known_error": "On compounds other than oxides and halides in our tests, it missed measured formation enthalpies by 0.06 eV per atom and volumes by 1.6% on average. Its competing phases and elements may have used one too. Put on one zero, their energies agreed within 0.13 meV per atom in nine of ten, but about one magnetic run in fifty ended in another state."}, "notes": ["A learned potential took the relaxation's first steps, and DFT finished it. No distortion of lower symmetry was looked for, except any that an order of spins or orbitals brings, so the crystal may be unstable against one.", "The hull is built from a list of measured and predicted phases of these elements, in the same method. Most of those were relaxed by a learned potential and then loosely by DFT, which in a few left the potential's cell as it was.", "In our tests the cohesive energies of 22 transition metals missed by 0.4 eV per atom on average, and a compound carries its elements' errors in proportion.", "A crystal with this formula and space group has been made, but this one began from another, predicted structure, and needn't have the same arrangement of atoms.", "The formation energy is relative to fcc Ag, tetragonal In and orthorhombic S₈.", "r²SCAN puts Cu's and Ag's filled d levels too high, so such a compound's gap is typically 0.6 to 1.1 eV too narrow, and can close."], "structure": {"cell": {"a": 3.852, "c": 22.443}, "sites": [["Ag", "3a", 0, 0, 0], ["In", "3b", 0, 0, 0.5], ["S", "6c", 0, 0, 0.1046]], "relaxed_in": "r²SCAN", "before_relaxation": {"source": "a calculated one from the Alexandria database", "space_group": "R-3m", "cell": {"a": 3.902, "c": 22.531}, "sites": [["Ag", "3a", 0, 0, 0], ["In", "3b", 0, 0, 0.5], ["S", "6c", 0, 0, 0.1049]]}}, "values": {"formation_energy_eV_per_atom": -0.533, "energy_above_hull_meV_per_atom": 43, "cohesive_energy_eV_per_atom": 3.33, "band_gap_eV": 1.42, "gap_is_direct": false, "least_direct_gap_eV": 1.57, "density_g_per_cm3": 4.96, "volume_Å3_per_atom": 24.03, "magnetic_order": "none", "dimensions_of_bonding": 3, "is_polar": false, "nearest_neighbours_Å": {"Ag–S": 2.35, "In–S": 2.62}, "neighbours": {"Ag": "2 S at 2.35 Å (180° apart)", "In": "6 S at 2.62 Å [InS₆ octahedron, angles 86 to 94°]", "S": "1 Ag at 2.35 Å and 3 In at 2.62 Å"}, "shortest_distances_of_other_pairs_Å": {"Ag–Ag": 3.85, "In–In": 3.85}, "lowest_mixture_of_other_formulas": [{"formula": "AgIn5S8", "space_group": "F-43m", "share_of_atoms": 0.7, "formation_energy_eV_per_atom": -0.725, "structure_is_from": "the Materials Project"}, {"formula": "Ag2S", "space_group": "Cmcm", "share_of_atoms": 0.3, "formation_energy_eV_per_atom": -0.125, "structure_is_from": "the Materials Project"}], "energy_above_that_mixture_meV_per_atom": 12}, "measured": ["Measured on AgInS2 (tetragonal chalcopyrite-type): band gap 1.87 eV.", "Measured on AgInS2 (chalcopyrite, I-42d): band gap 1.9 eV (direct, at unspecified low temperature, electroreflectance).", "Measured on AgInS2 (chalcopyrite, I-42d): band gap 1.9 eV (298 K, low-temperature form).", "Measured on InAgS2 (I-42d): band gap 1.87 eV (300 K).", "Measured on AgInS2 (chalcopyrite, I-42d): density 4.97 g/cm³.", "Measured on AgInS2 (chalcopyrite, I-42d): density 5 g/cm³ (X-ray).", "Measured on InAgS2 (Pna21): volume 24.22 Å³/atom (diffraction)."], "notes_on_the_results": {"notes": ["Through its 6 S, In shares edges with 6 In. That count leaves out Ag.", "The crystal lies 43 meV per atom above another structure of this formula, a measured one (COD 1509402) in space group I-42d. That structure has a formation energy of −0.576 eV per atom and 24.6 Å³ per atom, and is listed with 8 atoms in its primitive cell. On its own mesh of k-points, that structure's gap is 0.8 eV in r²SCAN (a full calculation, which looks between those k-points, may find it up to 1 eV narrower, or closed).", "No moments survive from a start with parallel spins.", "The band gap is indirect, from a point near k = (0, 0.22, 0.86) to Γ. The least direct gap lies at Γ. Here k is in the reciprocal axes of the conventional cell."]}, "run_times": {"relaxation_and_ground_state": ["The learned potential PET-MAD, first guess at the structure, which DFT may not use (4 atoms): 15 s on 4 vCPUs (AMD EPYC).", "r²SCAN single point, 2 runs (4 atoms): 6 s (100 k-points, spin-polarised) and 6 s (400 k-points) on 4 vCPUs (AMD EPYC).", "r²SCAN relaxation (4 atoms, 100 k-points, 4 steps): 5 s on 4 vCPUs (AMD EPYC).", "r²SCAN single point with band energies, 2 runs (4 atoms, 100 k-points): 3 s (bands at 34 k-points) and 7 s (bands at 81 k-points) on 4 vCPUs (AMD EPYC).", "Together these used 2.8 vCPU-minutes."]}}